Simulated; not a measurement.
{"material": "amorphous Al₅₂Si₃₅Hf₁₃ oxide", "nominal_atomic_percent": {"Al": 18.98, "Hf": 4.74, "O": 63.5, "Si": 12.77}, "how_its_cells_were_made": "The learned potential PET-MAD-S 1.6 cooled 6 melts of about 100 atoms (starting temperature 3700 to 4200 K) at 81 to 92 K/ps, with its pressure corrected to DFT's, to 45% of their starting temperature, and then to 300 K in a few ps. VASP, in r²SCAN+rVV10 without spin, then relaxed each glass's atoms and volume at 0 K. Springs kept the hot anions from pairing. So fast a quench leaves more disorder than a real glass has, and the composition may really crystallise or unmix.", "cell": "Number 2 of 6. One cell's values scatter about the glass's.", "atoms_in_the_cell": {"Al": 18, "Hf": 5, "O": 63, "Si": 13}, "structure": {"method": "A learned potential's quench, last relaxed in r²SCAN+rVV10 by our DFT code.", "cubic_cell_side_angstrom": 10.759, "positions_angstrom": {"Al": [[8.93, 7.18, 2.2], [9.91, 10.45, 2.56], [0.7, 7.05, 0.73], [1.68, 10.22, 1.0], [10.18, 2.29, 4.52], [3.74, 4.35, 6.8], [9.92, 0.65, 10.12], [1.96, 3.88, 4.4], [6.73, 3.17, 6.25], [7.62, 0.72, 0.8], [1.24, 2.48, 7.17], [1.96, 0.81, 3.76], [7.61, 0.63, 4.16], [9.69, 0.32, 6.86], [1.73, 8.74, 5.04], [6.4, 6.43, 6.0], [1.35, 10.66, 8.69], [0.99, 5.73, 8.21]], "Hf": [[8.74, 8.29, 4.99], [3.49, 7.94, 1.86], [4.98, 0.28, 2.23], [4.95, 2.98, 3.89], [6.85, 3.76, 1.3]], "O": [[4.53, 7.92, 0.17], [1.0, 0.2, 10.4], [1.09, 8.95, 8.33], [10.12, 2.34, 10.12], [7.01, 0.26, 2.53], [5.07, 9.08, 2.95], [1.56, 8.52, 0.87], [7.71, 9.86, 4.94], [5.85, 0.29, 0.3], [6.04, 3.61, 10.26], [5.8, 0.96, 8.46], [4.05, 10.04, 9.42], [6.76, 4.36, 3.33], [9.91, 9.29, 6.49], [8.17, 5.39, 1.11], [6.54, 7.45, 4.6], [5.42, 2.4, 2.04], [0.76, 3.89, 8.36], [3.74, 1.21, 3.65], [4.04, 7.6, 8.43], [7.5, 7.43, 6.96], [3.34, 10.17, 1.49], [7.67, 6.48, 9.43], [9.78, 4.94, 9.78], [9.28, 10.7, 0.93], [8.69, 6.28, 3.89], [8.02, 0.52, 7.09], [3.72, 4.49, 0.07], [2.26, 6.16, 1.44], [1.09, 2.4, 3.91], [9.2, 3.68, 4.33], [7.32, 4.89, 5.74], [9.68, 7.23, 0.33], [7.27, 7.76, 2.09], [8.07, 2.37, 1.26], [1.17, 3.92, 0.3], [1.48, 6.13, 9.91], [8.06, 0.87, 9.74], [10.56, 6.82, 7.62], [9.43, 8.83, 3.09], [4.73, 6.08, 6.45], [1.6, 10.42, 4.97], [4.1, 3.86, 8.38], [6.78, 2.01, 4.87], [6.34, 8.69, 9.05], [1.03, 5.3, 4.35], [4.0, 1.9, 10.16], [10.36, 0.27, 8.44], [4.84, 6.66, 2.64], [9.04, 8.62, 8.76], [3.46, 4.12, 3.64], [0.19, 7.71, 4.92], [2.28, 3.48, 6.11], [10.52, 1.84, 6.23], [10.72, 6.67, 2.37], [0.89, 0.11, 2.44], [7.41, 2.88, 7.79], [2.09, 1.19, 7.86], [9.37, 0.88, 3.82], [2.49, 5.8, 7.27], [5.03, 3.51, 5.91], [2.97, 8.18, 6.09], [2.14, 7.76, 3.54]], "Si": [[7.63, 7.84, 8.55], [4.9, 0.63, 9.74], [6.01, 7.7, 3.06], [0.05, 3.69, 9.89], [4.5, 3.45, 9.84], [4.77, 8.55, 9.49], [7.38, 1.34, 8.32], [3.52, 7.06, 7.03], [8.78, 5.98, 10.49], [2.28, 5.1, 0.24], [8.07, 4.8, 4.23], [10.41, 8.42, 7.85], [0.83, 6.74, 3.75]]}}, "density": {"method": "The volume that VASP's r²SCAN+rVV10 gave after the learned potential's quench.", "known_error": "It was 4% from the measured density (root mean square) in 45 oxide glasses and dense films.", "g_per_cm3": 3.67}, "thermal_conductivity": {"method": "Calculated by the harmonic theory of Allen and Feldman, in r²SCAN+rVV10 without spin, by our plane-wave PAW DFT code. That relaxed the cell's atoms again at its volume, to 0.003 eV/Å, and found its force constants by perturbation theory, at 500 eV and Γ. They were interpolated to 4×4×4 wavevectors, with the long-ranged forces of the Born charges. A mode's diffusivity sums its couplings to the others by the heat flux, and we gave that sum's delta function a Gaussian's standard deviation of 1.5 meV, which is four spacings of the lower half of the modes. The modes have Bose–Einstein statistics, and the structure is frozen at every temperature. Anharmonicity, the long free paths of sound waves, any electrons' heat and a film's interfaces are left out.", "known_error": "It usually reads low, and it failed its check on films. For about 55 bulk oxide glasses at room temperature, it gave a median 0.8 of the measured value, and 0.65 to 1.1 for eight in ten. About a quarter of those were measured as diffusivities, which we multiplied by our own heat capacities. For 19 oxide and nitride films the median was 0.8 too, but that range was 0.5 to 1.6, and it predicted the changes between one laboratory's films no better than assuming none. In–Zn and In–Ga–Zn oxides read 0.45 to 0.75, and no oxide of Hf or Zr could be checked. Other temperatures are nearly unchecked, and the cold values can be much lower still, as Si₃N₄'s was at 100 K.", "at_300_k_w_per_m_k": 0.888, "along_x_y_and_z_at_300_k_w_per_m_k": [0.912, 0.912, 0.839], "by_temperature_w_per_m_k": {"100 K": 0.382, "150 K": 0.57, "200 K": 0.71, "250 K": 0.812, "300 K": 0.888, "400 K": 0.989, "500 K": 1.05, "600 K": 1.09}}, "dielectric_response": {"method": "Perturbation theory in r²SCAN+rVV10 by our DFT code, on a shifted 2×2×2 mesh, with the ions' part from the harmonic modes at Γ. One soft mode can dominate that part in a cell.", "known_error": "These weren't themselves checked against measurements. In 356 oxide cells both constants were a median 2% above those of a method in VASP, whose static constant erred by about 25% against measured oxides. That one was 1.6 to 1.8 times too high for five of nine films with much La or Zr, and only 0.4 to 0.6 of the four highest measured constants, those of Nb₂O₅, SrTa₂O₆, LaLuO₃ and a bismuth borate.", "electronic_dielectric_constant": 2.7, "static_dielectric_constant": 6.96, "mean_born_charges_e": {"Al": 2.78, "Hf": 4.3, "O": -1.8, "Si": 3.23}}, "run_times": ["r²SCAN+rVV10 relaxation, perturbation theory with a field and Allen–Feldman sums in our DFT code (99 atoms): 388 s on 16 vCPUs (AMD EPYC)."]}